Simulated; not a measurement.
{"formula": "CaLaMg", "space_group": "I4mm", "property": "plasma frequency and Fermi velocity", "method": {"name": "r²SCAN", "program": "The DFT code and BoltzTraP2 26.3.1", "known_error": "In our tests on 28 metals, its plasma frequencies missed the measured ones by 13% in the median and were mostly too high, most of all in the magnets Fe and FeSn, at 1.7 and 2.6 times the measured."}, "notes": ["BoltzTraP2 interpolated the bands from 110 irreducible k-points. The sums over the Fermi surface are at 300 K, without spin–orbit coupling. The plasma frequency is Drude's, unscreened. All electrons are taken to have one mean free path λ, which isn't calculated. Correlations that make electrons heavier are left out.", "These are the figures of the magnetic order that is given, and can change much with that order."], "caution": "The crystal's structure or ground state is in some doubt; see the notes after the results.", "structure": {"cell": {"a": 3.796, "c": 14.457}, "sites": [["Ca", "2a", 0, 0, 0], ["La", "2a", 0, 0, 0.2953], ["Mg", "2a", 0, 0, 0.6468]], "relaxed_in": "r²SCAN", "starting_structure": "a calculated one from the Alexandria database"}, "values": {"plasma_frequency_eV": 2.35, "rms_fermi_velocity_1e5_m_per_s": 2.64, "resistivity_times_mean_free_path_1e-16_ohm_m2": 24.9, "lowest_plasma_frequency_eV": 1.47, "highest_plasma_frequency_eV": 2.69, "resistivity_times_mean_free_path_along_best_axis_1e-16_ohm_m2": 19.6, "resistivity_times_mean_free_path_along_worst_axis_1e-16_ohm_m2": 53.4}, "ground_state": {"method": "r²SCAN", "program": "dft", "energy_above_hull_meV_per_atom": 59, "magnetic_order": "antiferromagnetic", "kind_of_order_is_decided_in_this_method": false}, "notes_on_the_results": {"notes": ["The plasma frequency is 2.69 eV in the ab plane and 1.47 along c, with a root mean square of 2.35. On their own k-mesh, these sums have 1.06 states per eV and atom at the Fermi level.", "The resistivity times λ is 19.6 × 10⁻¹⁶ Ω m² in the ab plane and 53.4 along c, with a harmonic mean of 24.9.", "The remaining notes are on the crystal's structure and ground state.", "Another structure of this formula, one from Alexandria in space group P4/nmm, lies 33 meV per atom below the crystal.", "The magnetic order is undecided, since the lowest states are too close to rank with confidence. Only some starts reach its moments, and DFT often gives such a metal moments that the real one lacks, so this one's may not be real."]}, "run_times": {"this_property": ["r²SCAN single point with band energies, 3 runs (6 atoms, 972 k-points, spin-polarised): from 41 s (bands at 56 k-points) to 51 s (bands at 320 k-points) on 16 vCPUs (Intel Xeon), summing to 2.3 min.", "BoltzTraP2, band interpolation and Boltzmann transport, 2 runs (6 atoms, 12 bands): 4 s (56 irreducible k-points) and 4 s (110 irreducible k-points) on 4 vCPUs (AMD EPYC).", "Together these used 37 vCPU-minutes."]}}